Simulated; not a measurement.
{"formula": "MoCr10C3", "space_group": "Fm-3m", "property": "magnetocrystalline anisotropy and orbital moments", "method": {"name": "r²SCAN with spin–orbit coupling, in the projected form, by second variation, summed by tetrahedra, without the spins' canting", "program": "dft", "known_error": "On 20 ferromagnetic metals in our tests, given their measured structures and orders, it had the measured easy direction for 16 and the anisotropy constant within a factor of two for 10, but another order can reverse its sign. r²SCAN has no unique form for spins that can tilt. On 60 random magnets with small cells, in the DFT code but with smearing, older PAW data and coarser k-meshes, the spin–orbit part in its multicollinear form, which we trust less, differed from the projected form's by a median of 21%, and had the other sign for 6."}, "notes": ["The anisotropy is for 0 K, and includes the dipolar energy. We haven't tested the orbital moments against measurements.", "The remaining notes are on the crystal's structure and ground state.", "r²SCAN puts the magnetic metals Cr, Fe and Co too low in energy beside many of their compounds, so one that has been made can seem unstable, most of all where that element is among its competing phases.", "r²SCAN can give a metal moments that are too large, or that the real one lacks, and can choose the wrong order."], "caution": "The crystal's structure or ground state is in some doubt; see the notes after the results.", "structure": {"cell": {"a": 10.778}, "sites": [["Mo", "8c", 0.25, 0.25, 0.25], ["Cr", "32f", 0.3848, 0.3848, 0.3848], ["Cr", "48h", 0, 0.1707, 0.1707], ["C", "24e", 0.273, 0, 0]], "relaxed_in": "r²SCAN", "starting_structure": "a calculated one from the Alexandria database"}, "values": {"anisotropy_constant_MJ_per_m3": 0.24, "anisotropy_energy_meV_per_magnetic_atom": 0.024, "easy_axis": "[1 −0.76 0.31]", "hard_axis": "[0.65 1 0.36]", "direction_is_clear_of_the_k_point_error": true, "orbital_moments_μB": {"spins along [1 −0.76 0.31]": {"Mo": -0.007, "Cr1": -0.01, "Cr2": -0.011}, "spins along [−0.40 −0.11 1]": {"Mo": -0.008, "Cr1": -0.01, "Cr2": -0.011}}}, "ground_state": {"method": "r²SCAN", "program": "dft", "energy_above_hull_meV_per_atom": 125, "magnetic_order": "antiferromagnetic"}, "notes_on_the_results": {"notes": ["In the calculated order, spins are opposed in all of the Cr2–Cr2 pairs at 2.42 Å and in all of the Cr1–Cr1 pairs at 2.48 Å. An element's sites are numbered as they come in the structure. The real crystal's pattern can be another.", "Spin–orbit coupling is added to the collinear state by second variation. In r²SCAN the spin moments within atomic spheres are Mo ±0.77; Cr1 ±1.66 and ±1.44; Cr2 −2.15 to 2.15; C ±0.06 and 0.00 μB. The magnetic atoms are taken to be those of Cr1 and Cr2.", "The easiest direction is [1 −0.76 0.31]. Spins along [−0.40 −0.11 1] cost 0.0236 meV per magnetic atom more, and along [0.65 1 0.36], the hardest, 0.0314. The barrier between the first two is K = 0.241 MJ/m³, to within about 0.028 from the k-points and how they are summed. The order has less symmetry than the crystal, and these directions are for one of its domains.", "In meV per magnetic atom, the energy along [−0.40 −0.11 1] less that along [1 −0.76 0.31] is made of +0.0128 from spin–orbit coupling in second variation with smearing, −0.0019 from removing the smearing and +0.0127 from the dipolar fields between the atoms (without a sample's shape). Half the change in each element's spin–orbit energy is Mo −0.0028, Cr +0.0152, C +0.0001. That splits what two elements cause together equally between them, and would add up to the first part if second order were exact.", "Orbital moments are means over a site's atoms, projected on orthogonalised (Löwdin) atomic orbitals, in second variation, and positive where parallel to the atom's spin.", "The dipolar part is summed over the spin density of the run without spin–orbit coupling. It leaves out each atom's field on itself, taking an atom to be all the points that lie nearest to it. With touching spheres as the atoms, it would be +0.0128 meV per magnetic atom, in place of +0.0127.", "In its projected form, r²SCAN sees the spin density only along the direction that is being tested, so a tilt of the spins away from that direction has no exchange field. Symmetry lets the spins cant when they lie along some of these directions. The projected form leaves out the energy of that canting, which can exceed the whole anisotropy, and reverse its sign.", "The finest k-mesh has 1,000 points. The directions' energies are summed on it by tetrahedra, which have no smearing but converge more slowly with the k-mesh. The density, the spin and orbital moments and the elements' shares have a Gaussian smearing of 0.1 eV. The PAW data and the cutoff, of 528 eV, are the defaults of the DFT code.", "The remaining notes are on the crystal's structure and ground state.", "A non-collinear magnetic order, of which none was calculated, is likely to be lower.", "In its magnetic order, a distortion strains the crystal by up to 0.3% and shifts atoms by up to 0.08 Å, which is averaged out in the structure that is given."]}, "run_times": {"this_property": ["r²SCAN single point (28 atoms, 5×5×5 k-mesh, spin-polarised): 97 s on 16 vCPUs (Intel Xeon).", "NumPy and SciPy, dipolar sum over the spin density: 11 s on 16 vCPUs (Intel Xeon).", "r²SCAN single point with force-theorem magnetic anisotropy, continued from the converged state (28 atoms, 5×5×5 k-mesh, 10×10×10 k-mesh for the non-self-consistent bands, spin-polarised): 26 min on 16 vCPUs (Intel Xeon).", "Together these used 7.5 vCPU-hours."]}}